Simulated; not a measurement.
{"formula": "Lu2SeS2", "space_group": "Immm", "property": "effective masses", "method": {"name": "r²SCAN+rVV10 without spin–orbit coupling or phonons, as the bare bands' conductivity masses, averaged over each edge's carriers at 300 K", "program": "The DFT code and BoltzTraP2 26.3.1", "known_error": "In our tests against HSE06 with spin–orbit coupling, r²SCAN's mean masses were 8% off for the electrons of 12 semiconductors and 13% off for the holes of nine, which were mostly too light."}, "notes": ["A carrier's mass is the harmonic mean over directions.", "The distance to the next band is the least at one k-point, among the states within 0.1 eV of the edge.", "Coordinates of k are in the reciprocal axes of the conventional cell.", "The remaining notes are on the crystal's structure and ground state.", "The gap in r²SCAN+rVV10 is typically 20 to 30% too narrow, by our tests."], "values": {"electron_mass_mₑ": 0.39, "electron_masses_by_direction_mₑ": {"along a": 0.2, "along c": 0.53, "along b": 1.2}, "electron_density_of_states_mass_mₑ": 0.49, "effective_density_of_conduction_states_at_300_K_per_cm3": 8.7e+18, "conduction_bottom_at": "zone-boundary point k = (0, 0, 1)", "distance_to_the_next_conduction_band_eV": 1.34, "hole_mass_mₑ": 0.6, "hole_masses_by_direction_mₑ": {"along a": 0.47, "along c": 0.47, "along b": 1.4}, "hole_density_of_states_mass_mₑ": 1.0, "effective_density_of_valence_states_at_300_K_per_cm3": 2.5e+19, "valence_top_at": "Γ", "distance_to_the_next_valence_band_eV": 0.05}, "structure": {"cell": {"a": 3.907, "b": 5.263, "c": 12.258}, "sites": [["Lu", "4i", 0, 0, 0.1621], ["Se", "2b", 0, 0.5, 0.5], ["S", "4j", 0.5, 0, 0.3093]], "relaxed_in": "r²SCAN+rVV10", "starting_structure": "a calculated one, made by putting other elements into a structure from the Materials Project or the Crystallography Open Database and relaxing it with the learned potential PET-OMat"}, "ground_state": {"method": "r²SCAN+rVV10", "program": "dft", "energy_above_hull_meV_per_atom": 4, "magnetic_order": "none"}, "run_times": {"this_property": ["r²SCAN+rVV10 single point with band energies, 2 runs (5 atoms, 72 k-points): 9 s (bands at 38 k-points) and 17 s (bands at 93 k-points) on 4 vCPUs (Intel Xeon).", "r²SCAN+rVV10 single point with band energies, 4 runs (5 atoms, 72 k-points): from 4 s (bands at 251 k-points) to 12 s (bands at 320 k-points) on 16 vCPUs, summing to 28 s.", "BoltzTraP2, band interpolation and Boltzmann transport (5 atoms, 4 bands, 632 irreducible k-points): 27 s on 4 vCPUs (Intel Xeon).", "Together these used 11 vCPU-minutes."]}}